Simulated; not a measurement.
{"series": "Capture at the levels of v_O in rock-salt MgO", "what_changes": "the charge", "about": "These values are gathered from the members' own records, and the series may have further members that aren't given here. A pair of members is compared in the methods that have both. The methods disagree on it if two put it in opposite orders, each by more than any stated margin, and it's otherwise too close to tell if one is within that margin. Signs are counted likewise. A percentage is null where the mean size is within the margin. Agreement between methods doesn't show that they're right.", "quantities": [{"quantity": "the level above the valence band, in eV", "methods_and_checks": ["DFT, in supercells of 120 to 224 sites, with the screened hybrid HSE06, r²SCAN with 1/ε∞ of exact exchange (DD-r²SCAN), the middle-range hybrid HISS and plain r²SCAN. Each has its own band edges and its own curves, along the line between the two charges' minima. A small v is a vacancy. HSE06's levels passed their lab check, missing 55 measured ones, mostly in Si, Ge and GaN, by 0.13 eV on average (10% of the gap), while HISS's and r²SCAN's failed it. HSE06's differences within a host missed by 0.14 eV, nearly their own mean size, its only three in oxides were about 0.4 eV too shallow, and no gate oxide or silicon nitride was checked."], "members": [{"member": "(+2/+1)", "HSE06": 2.56, "DD-r²SCAN": 3.62, "HISS": 3.21, "r²SCAN": 1.77}, {"member": "(+1/0)", "HSE06": 3.77, "DD-r²SCAN": 5.02, "HISS": 4.51, "r²SCAN": 3.09}], "agreement": {"margin": 0.03, "all methods": {"on_each_member's_sign": {"disagree": 0}, "on_each_pair's_order": {"disagree": 0}}, "DD-r²SCAN against HSE06": {"on_each_member's_sign": {"disagree": 0}, "on_each_pair's_order": {"disagree": 0}, "mean_difference": 1.15, "mean_absolute_difference_as_percent_of_the_mean_size": 36.5, "mean_absolute_difference_in_changes_between_members_as_percent_of_their_mean_size": 15.7}, "HISS against HSE06": {"on_each_member's_sign": {"disagree": 0}, "on_each_pair's_order": {"disagree": 0}, "mean_difference": 0.695, "mean_absolute_difference_as_percent_of_the_mean_size": 22.0, "mean_absolute_difference_in_changes_between_members_as_percent_of_their_mean_size": 7.4}, "r²SCAN against HSE06": {"on_each_member's_sign": {"disagree": 0}, "on_each_pair's_order": {"disagree": 0}, "mean_difference": -0.735, "mean_absolute_difference_as_percent_of_the_mean_size": 23.2, "mean_absolute_difference_in_changes_between_members_as_percent_of_their_mean_size": 9.1}}}, {"quantity": "the mean of the two charges' relaxation energies, in eV", "methods_and_checks": ["DFT, in supercells of 120 to 224 sites, with the screened hybrid HSE06, r²SCAN with 1/ε∞ of exact exchange (DD-r²SCAN), the middle-range hybrid HISS and plain r²SCAN. Each has its own band edges and its own curves, along the line between the two charges' minima. A small v is a vacancy. These missed their lab check: 20 in HSE06, mostly in GaN, were too large by 0.17 eV on average (53% of their mean), as an offset and not a factor, though changes within a host were good to 28%."], "members": [{"member": "(+2/+1)", "DD-r²SCAN": 1.31, "HISS": 1.33, "r²SCAN": 1.2}, {"member": "(+1/0)", "HSE06": 1.21, "DD-r²SCAN": 1.27, "HISS": 1.29, "r²SCAN": 1.17}]}, {"quantity": "the classical barrier to capturing an electron, in eV, where the level is in the gap and the curves give one under 2.5", "methods_and_checks": ["DFT, in supercells of 120 to 224 sites, with the screened hybrid HSE06, r²SCAN with 1/ε∞ of exact exchange (DD-r²SCAN), the middle-range hybrid HISS and plain r²SCAN. Each has its own band edges and its own curves, along the line between the two charges' minima. A small v is a vacancy. These missed their lab check: half of 16 in HSE06 were 0.12 to 2.3 eV where the measured activation energy is under 0.09, so a high one doesn't show that the real capture is slow."], "members": [{"member": "(+2/+1)"}, {"member": "(+1/0)"}]}, {"quantity": "the classical barrier to capturing a hole, in eV, where the level is in the gap and the curves give one under 2.5", "methods_and_checks": ["DFT, in supercells of 120 to 224 sites, with the screened hybrid HSE06, r²SCAN with 1/ε∞ of exact exchange (DD-r²SCAN), the middle-range hybrid HISS and plain r²SCAN. Each has its own band edges and its own curves, along the line between the two charges' minima. A small v is a vacancy. These missed their lab check: half of 16 in HSE06 were 0.12 to 2.3 eV where the measured activation energy is under 0.09, so a high one doesn't show that the real capture is slow."], "members": [{"member": "(+2/+1)", "r²SCAN": 0.08}, {"member": "(+1/0)"}]}]}